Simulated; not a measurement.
{"formula": "PdZr2S4", "space_group": "Cm", "property": "relaxed structure and formation energy", "method": {"name": "r²SCAN", "program": "dft", "known_error": "On compounds other than oxides and halides in our tests, it missed measured formation enthalpies by 0.06 eV per atom and volumes by 1.6% on average. Its competing phases and elements may have used any of our builds. Put on one zero, their energies agreed within 0.13 meV per atom in nine of ten, but about one magnetic run in fifty ended in another state."}, "notes": ["A learned potential took the relaxation's first steps, and DFT finished it. No distortion of lower symmetry was looked for, except any that an order of spins or orbitals brings, so the crystal may be unstable against one.", "The hull is built from a list of measured and predicted phases of these elements, in the same method. Most of those were relaxed by a learned potential and then loosely by DFT, which in a few left the potential's cell as it was.", "In our tests the cohesive energies of 22 transition metals missed by 0.4 eV per atom on average, and a compound carries its elements' errors in proportion.", "A label such as Zr1 counts that element's sites, in the structure's order.", "Our list of phases has no other structure of this formula, so none was compared."], "caution": "Some of these results are doubtful; see the notes after them.", "values": {"formation_energy_eV_per_atom": -1.529, "energy_above_hull_meV_per_atom": 15, "cohesive_energy_eV_per_atom": 5.43, "band_gap_eV": 0.64, "gap_is_direct": false, "least_direct_gap_eV": 0.66, "density_g_per_cm3": 4.66, "volume_Å3_per_atom": 21.25, "magnetic_order": "none", "dimensions_of_bonding": 3, "is_polar": true, "nearest_neighbours_Å": {"Pd–S": 2.36, "Zr–S": 2.51}, "neighbours": {"Pd": "4 S (1 at 2.36, 2 at 2.40 and 1 at 2.48 Å) and 3 Zr (2 at 2.97 and 1 at 3.15 Å) [PdS₄ tetrahedron, angles 103 to 113°]", "Zr1": "6 S (1 at 2.51, 2 at 2.57 and 3 at 2.60 Å) and 1 Pd at 3.15 Å [ZrS₆ octahedron, angles 85 to 97°]", "Zr2": "6 S (3 at 2.60, 2 at 2.63 and 1 at 2.67 Å) and 2 Pd at 2.97 Å [ZrS₆ octahedron, angles 86 to 99°]", "S1 and S4": "1 Pd at 2.36 to 2.48 Å and 3 Zr at 2.60 to 2.67 Å", "S2": "3 Zr (1 at 2.51 and 2 at 2.63 Å)", "S3": "2 Pd at 2.40 Å and 3 Zr (2 at 2.57 and 1 at 2.60 Å)"}, "shortest_distances_of_other_pairs_Å": {"Zr–Zr": 3.66, "Pd–Pd": 3.75}, "lowest_mixture_of_other_formulas": [{"formula": "ZrS2", "space_group": "P-3m1", "share_of_atoms": 0.827, "formation_energy_eV_per_atom": -1.793, "structure_is_from": "the Materials Project"}, {"formula": "ZrPd8", "space_group": "I4/mmm", "share_of_atoms": 0.092, "formation_energy_eV_per_atom": -0.439, "structure_is_by_analogy": true}, {"formula": "Pd3S", "space_group": "Cmcm", "share_of_atoms": 0.082, "formation_energy_eV_per_atom": -0.27, "structure_is_from": "the Materials Project"}], "energy_above_that_mixture_meV_per_atom": 15}, "structure": {"cell": {"a": 13.867, "b": 3.749, "c": 6.446, "beta": 117.38}, "sites": [["Pd", "2a", 0, 0, 0], ["Zr", "2a", 0.1886, 0, 0.5173], ["Zr", "2a", 0.6691, 0, 0.0126], ["S", "2a", 0.0626, 0, 0.7158], ["S", "2a", 0.2952, 0, 0.2902], ["S", "2a", 0.5651, 0, 0.2605], ["S", "2a", 0.7988, 0, 0.8093]], "relaxed_in": "r²SCAN", "before_relaxation": {"source": "a guess, made by putting other elements into another crystal's structure, and relaxing or resizing it with learned potentials", "space_group": "Cm", "cell": {"a": 13.887, "b": 3.761, "c": 6.483, "beta": 117.35}, "sites": [["Pd", "2a", 0, 0, 0], ["Zr", "2a", 0.1871, 0, 0.5069], ["Zr", "2a", 0.6679, 0, 0.0047], ["S", "2a", 0.0619, 0, 0.7103], ["S", "2a", 0.2936, 0, 0.2806], ["S", "2a", 0.5623, 0, 0.2551], ["S", "2a", 0.7955, 0, 0.801]]}}, "notes_on_the_results": {"notes": ["With a gap as narrow as this crystal's, r²SCAN can put the wrong valley lowest, as it does in Ge.", "Through its 4 S, Pd shares edges with 3 Zr, and corners with 2 Pd (Pd–S–Pd 103°) and 6 Zr. Through its 6 S, Zr1 shares edges with 1 Pd and 6 Zr, and corners with 5 Pd. Through its 6 S, Zr2 shares edges with 2 Pd and 6 Zr, and a corner with 1 Pd.", "The formation energy is relative to fcc Pd (ferromagnetic in r²SCAN, unlike the real metal; the moments lower that metal by about 10 meV per Pd atom), ω-Zr (lower in r²SCAN than its usual form) and orthorhombic S₈.", "The relaxed crystal is itself among the listed phases, one built by analogy with a form of NiZr₂S₄.", "No moments survive from a start with parallel spins.", "The band gap is indirect, from a point near k = (0, 0.1, 0) to Γ. At their nearest, the two edges' k-points lie 0.16 Å⁻¹ apart. The least direct gap lies at a point near k = (0, 0.03, 0). Here k is in the reciprocal axes of the conventional cell.", "At its size, the gap in r²SCAN is typically 20 to 40% too narrow, by our tests, and can be under half the real one."]}, "run_times": {"relaxation_and_ground_state": ["The learned potential PET-MAD, first guess at the structure, which DFT may not use (7 atoms): 14 s on 4 vCPUs (AMD EPYC).", "r²SCAN single point, 3 runs (7 atoms): from 13 s (60 k-points, spin-polarised) to 26 s (360 k-points) on 4 vCPUs (AMD EPYC), summing to 54 s.", "r²SCAN relaxation (7 atoms, 135 k-points, 7 steps): 26 s on 4 vCPUs (AMD EPYC).", "r²SCAN single point with band energies (7 atoms, 160 k-points, bands at 238 k-points): 12 s on 16 vCPUs (AMD EPYC).", "r²SCAN single point with band energies, 2 runs (7 atoms, 160 k-points): 12 s (bands at 14 k-points) and 16 s (bands at 44 k-points) on 4 vCPUs (AMD EPYC).", "Together these used 11 vCPU-minutes."]}}